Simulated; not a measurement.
{"formula": "Cs2Rb3PuO6", "space_group": "C2/m", "property": "effective masses", "method": {"name": "r²SCAN without spin–orbit coupling or phonons, as the bare bands' conductivity masses, averaged over each edge's carriers at 300 K", "program": "The DFT code and BoltzTraP2 26.3.1"}, "notes": ["A carrier's mass is the harmonic mean over directions.", "The distance to the next band is the least at one k-point, among the states within 0.1 eV of the edge.", "A density-of-states mass is that of one band with both spins which would hold as many carriers.", "The moments are held in their order, which a real crystal may have lost at 300 K. Another order, even of nearly the same energy, can halve or double a heavy mass.", "In reality an actinide's 5f bands are much changed by spin–orbit coupling and by correlation, which are left out, so the figures for any edge that is made of them are only a rough guide.", "Coordinates of k are in the reciprocal axes of the conventional cell.", "The remaining notes are on the crystal's structure and ground state.", "A partly filled 5f shell has several states in r²SCAN, and a calculation can end in one that is up to 0.1 eV per atom above the lowest, with another gap and another ranking of the magnetic orders.", "r²SCAN puts the filled 5f levels of plutonium too high and the empty ones too low, so the real gap may be much wider than r²SCAN's, as it was by 1.5 to 2 eV in our tests of three dioxides.", "With spin–orbit coupling a gap in r²SCAN is usually too narrow, so it needn't be nearer the real one than the gap without.", "r²SCAN can choose the wrong magnetic order, or give one to a crystal that really has none."], "caution": "Some of these results are doubtful; see the notes after them.", "structure": {"cell": {"a": 7.072, "b": 12.177, "c": 6.597, "beta": 111.65}, "sites": [["Cs", "4g", 0, 0.1674, 0], ["Rb", "2c", 0, 0, 0.5], ["Rb", "4h", 0, 0.34, 0.5], ["Pu", "2b", 0, 0.5, 0], ["O", "4i", 0.3299, 0, 0.187], ["O", "8j", 0.1809, 0.383, 0.1951]], "relaxed_in": "r²SCAN", "starting_structure": "a calculated one from the Alexandria database"}, "values": {"electron_mass_mₑ": 22, "electron_masses_by_direction_mₑ": {"at 6° from [10−1]": 15, "along [101]": 26, "along b": 31}, "electron_density_of_states_mass_mₑ": 11, "effective_density_of_conduction_states_at_300_K_per_cm3": 9e+20, "conduction_bottom_at": "zone-boundary point k = (0, 1, 0)", "distance_to_the_next_conduction_band_of_its_spin_eV": 0.0, "distance_to_the_conduction_bottom_of_the_other_spin_eV": 0.18, "hole_mass_mₑ": 3.8, "hole_masses_by_direction_mₑ": {"along b": 3.0, "at 14° from the normal to the bc plane": 3.2, "at 14° from c": 6.6}, "hole_density_of_states_mass_mₑ": 5.1, "effective_density_of_valence_states_at_300_K_per_cm3": 2.9e+20, "valence_top_at": "zone-boundary point k = (0.5, 0.5, −0.5)", "distance_to_the_next_valence_band_of_its_spin_eV": 0.0, "distance_to_the_valence_top_of_the_other_spin_eV": 0.03}, "ground_state": {"method": "r²SCAN", "program": "dft", "energy_above_hull_meV_per_atom": 13, "magnetic_order": "ferromagnetic", "kind_of_order_is_decided_in_this_method": false}, "notes_on_the_results": {"notes": ["The remaining notes are on the crystal's structure and ground state.", "The ground state's moments on plutonium are the spins alone, without the orbital moments that spin–orbit coupling brings. The real moments on plutonium, and their order, may be quite different, or they may vanish.", "The magnetic order is undecided, since the lowest states are too close to rank with confidence."], "on_the_method": {"known_error": "We have no test on magnets or on bands as narrow as its electrons' and holes', whose masses depend strongly on the functional, and whose real carriers often hop as small polarons."}}, "run_times": {"this_property": ["r²SCAN single point with band energies, 5 runs (12 atoms, 160 k-points, spin-polarised): from 47 s (bands at 69 k-points) to 1.7 min (bands at 320 k-points) on 16 vCPUs (Intel Xeon), summing to 6.3 min.", "BoltzTraP2, band interpolation and Boltzmann transport (12 atoms, 21 bands, 394 irreducible k-points): 12 s on 4 vCPUs (AMD EPYC).", "Together these used 1.7 vCPU-hours."]}}